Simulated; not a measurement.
{"formula": "TaPd2Se3", "space_group": "P2_1/m", "property": "plasma frequency and Fermi velocity", "method": {"name": "r²SCAN+rVV10", "program": "The DFT code and BoltzTraP2 26.3.1", "known_error": "In our tests on 28 metals, its plasma frequencies missed the measured ones by 13% in the median and were mostly too high, most of all in the magnets Fe and FeSn, at 1.7 and 2.6 times the measured."}, "notes": ["BoltzTraP2 interpolated the bands from 608 irreducible k-points. The sums over the Fermi surface are at 300 K, without spin–orbit coupling. The plasma frequency is Drude's, unscreened. All electrons are taken to have one mean free path λ, which isn't calculated. Correlations that make electrons heavier are left out."], "values": {"plasma_frequency_eV": 1.86, "rms_fermi_velocity_1e5_m_per_s": 2.66, "resistivity_times_mean_free_path_1e-16_ohm_m2": 41.5, "lowest_plasma_frequency_eV": 0.98, "highest_plasma_frequency_eV": 2.68, "resistivity_times_mean_free_path_along_best_axis_1e-16_ohm_m2": 21.9, "resistivity_times_mean_free_path_along_worst_axis_1e-16_ohm_m2": 132}, "structure": {"cell": {"a": 7.22, "b": 3.562, "c": 9.925, "beta": 99.38}, "sites": [["Pd", "2e", 0.0778, 0.25, 0.4232], ["Pd", "2e", 0.6113, 0.25, 0.0889], ["Ta", "2e", 0.2121, 0.25, 0.7035], ["Se", "2e", 0.5572, 0.25, 0.8102], ["Se", "2e", 0.688, 0.25, 0.4687], ["Se", "2e", 0.9644, 0.25, 0.1668]], "relaxed_in": "r²SCAN+rVV10", "starting_structure": "a calculated one from the Alexandria database"}, "ground_state": {"method": "r²SCAN+rVV10", "program": "dft", "energy_above_hull_meV_per_atom": 101, "magnetic_order": "none"}, "notes_on_the_results": {"notes": ["The plasma frequency is 2.68 eV along b, 1.50 at 21° from [101] and 0.98 at 3° from [10−1], with a root mean square of 1.86. On their own k-mesh, these sums have 0.39 states per eV and atom at the Fermi level.", "The resistivity times λ is 21.9 × 10⁻¹⁶ Ω m² along b, 52.7 at 19° from [101] and 132 along [10−1], with a harmonic mean of 41.5."]}, "run_times": {"this_property": ["r²SCAN+rVV10 single point with band energies, 5 runs (12 atoms, 168 k-points): from 16 s (bands at 88 k-points) to 51 s (bands at 608 k-points) on 16 vCPUs, summing to 2.6 min.", "BoltzTraP2, band interpolation and Boltzmann transport, 3 runs (12 atoms, 4 bands): from 2 s (230 irreducible k-points) to 4 s (608 irreducible k-points) on 4 vCPUs (AMD EPYC), summing to 9 s.", "Together these used 42 vCPU-minutes."]}}